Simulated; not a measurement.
{"formula": "Sr2GeO4", "space_group": "Fddd", "property": "refractive index and optical absorption", "method": {"name": "r²SCAN by independent particles, moved to HSE06's gap, without excitons, local fields, phonons or spin–orbit coupling", "program": "dft", "known_error": "In our tests on 54 crystals with direct gaps over 1.2 eV, it missed the refractive index measured below the gap by 3% on average, while Abbe numbers were about a quarter too high, and absorption near the edge was often only half the measured."}, "notes": ["The remaining notes are on the crystal's structure and ground state.", "The gap in r²SCAN is typically 20 to 30% too narrow, by our tests."], "values": {"refractive_index_at_long_wavelengths": 1.73, "electronic_permittivity": 2.98, "refractive_index_at_589_nm": 1.75, "refractive_index_at_589_nm_by_polarisation": {"along a": 1.75, "along b": 1.76, "along c": 1.74}, "birefringence_at_long_wavelengths": 0.019, "birefringence_at_589_nm": 0.02, "abbe_number": 49, "onset_of_direct_absorption_at_1_per_μm_eV": 5.48, "onset_above_band_gap_eV": 0.25, "onset_of_direct_absorption_at_10_per_μm_eV": 6.29, "direct_absorption_at_589_nm_per_μm": 0, "efficiency_of_an_ideal_solar_cell_0.5_μm_thick_by_direct_absorption_percent": 0.0}, "structure": {"origin_choice": 2, "cell": {"a": 6.574, "b": 10.463, "c": 13.05}, "sites": [["Sr", "16f", 0.125, 0.439, 0.125], ["Ge", "8a", 0.125, 0.125, 0.125], ["O", "32h", 0.0327, 0.2689, 0.4441]], "relaxed_in": "r²SCAN", "starting_structure": "a calculated one from the Alexandria database"}, "ground_state": {"method": "r²SCAN", "program": "dft", "energy_above_hull_meV_per_atom": 22, "magnetic_order": "none"}, "notes_on_the_results": {"notes": ["Every transition is moved up by 1.06 eV, which makes the least direct gap 5.35 eV, as in HSE06. The band gap in HSE06 is 5.23 eV, and without phonons nothing is absorbed between the two.", "The transition across r²SCAN's least direct gap, at Γ, is weak: its Kane energy 2|p|²/m is 0.87 eV, as a mean over polarisations (2.6 along a, 0.00 along b and 0.00 along c). The first transition at that point whose mean Kane energy is 1 eV or more lies 0.15 eV higher.", "Some polarisation reaches 1 per μm at 5.38 eV, and at 5.54 eV all of them do, a spread of 0.15 eV. By axis, it is first reached at 5.38 eV along a, 5.54 eV along b and 5.49 eV along c.", "Up to 12 eV, the mean ε₂, smoothed, has peaks of 3.6 at 8.5 eV and 3.6 at 10.6 eV.", "The onsets share the error of HSE06's gap. In our tests on crystals other than halides to which it gave 4 to 6 eV, HSE06 missed 14 measured band gaps by 0.4 eV on average, nearly always too narrow, and 28 edges of absorption by as much, either way.", "The remaining notes are on the crystal's structure and ground state.", "The crystal lies 22 meV per atom above another structure of this formula, one from the Materials Project in space group Pna2_1."]}, "run_times": {"this_property": ["HSE06 single point with band energies (14 atoms, 3×3×3 k-mesh, bands at 6 k-points): 11 s on 16 vCPUs (AMD EPYC).", "r²SCAN single point with independent-particle optics, 2 runs (14 atoms, 105 k-points): 11 s (1 k-point for the optics, 47 empty bands) and 1.9 min (67 empty bands) on 4 vCPUs (AMD EPYC).", "Together these used 11 vCPU-minutes."]}}